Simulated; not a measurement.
{"formula": "VRhSb", "space_group": "F-43m", "property": "altermagnetism and spin splitting", "method": {"name": "r²SCAN", "program": "dft", "known_error": "Its classing of a given order agreed with a second analysis for all 137 antiferromagnets in our tests, so it is as sure as the calculated order and structure."}, "notes": ["The values leave out spin–orbit coupling.", "The remaining notes are on the crystal's structure and ground state.", "r²SCAN can give a metal moments that are too large, or that the real one lacks, and can choose the wrong order.", "r²SCAN's large moments on V made several metals' volumes over 5% too large in our tests."], "caution": "The crystal's structure or ground state is in some doubt; see the notes after the results.", "values": {"is_altermagnet": false, "largest_spin_moment_within_a_sphere_μB": 1.73}, "structure": {"cell": {"a": 6.067}, "sites": [["V", "4a", 0, 0, 0], ["Rh", "4c", 0.25, 0.25, 0.25], ["Sb", "4b", 0.5, 0.5, 0.5]], "relaxed_in": "r²SCAN", "starting_structure": "a calculated one from the Open Quantum Materials Database"}, "ground_state": {"method": "r²SCAN", "program": "dft", "energy_above_hull_meV_per_atom": 3, "magnetic_order": "antiferromagnetic"}, "notes_on_the_results": {"notes": ["In the calculated order, spins are opposed in 2/3 of the V–V pairs at 4.29 Å and in none at 6.07 Å. The real crystal's pattern can be another.", "It isn't an altermagnet, since a translation takes one spin's atoms to the other's, which makes the two spins' bands the same at every k-point. None of the orders that were searched is one.", "The remaining notes are on the crystal's structure and ground state.", "In its magnetic order, a distortion strains the crystal by up to 0.9%, which is averaged out in the structure that is given."]}}